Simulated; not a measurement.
{"formula": "La3Au3Sb4", "space_group": "I-43d", "property": "surface energy and band edges", "of": {"face": "(1 0 0)", "terminations": ["LaAu, with 2 Sb at 0.41 Å beneath it as cut", "2 Sb, with La2Au2 at 0.86 Å beneath it as cut"]}, "method": {"name": "r²SCAN+rVV10 on a slab", "program": "dft"}, "notes": ["The cut breaks 15.5 La–Sb (3.50 to 3.53 Å), 7.8 La–Au (3.11 Å) and 5.8 Au–Sb (2.84 Å) bonds per nm², for the two new faces together.", "The slab's two sides differ, so its energy and stress are their means, and any pair of numbers is in the order of the terminations.", "The slab is bare and stoichiometric. A learned potential (PET-OMat) chose its cut.", "The values leave out spin–orbit coupling.", "The remaining notes are on the crystal's structure and ground state.", "Without spin–orbit coupling, a narrow gap in r²SCAN+rVV10 of a compound of Sb, Te, Hg or Tl can be too wide as well as too narrow.", "With spin–orbit coupling a gap in r²SCAN+rVV10 is usually too narrow, so it needn't be nearer the real one than the gap without."], "caution": "Some of these results are doubtful; see the notes after them.", "values": {"mean_surface_energy_J_per_m2": null, "ionisation_energy_eV": null, "electron_affinity_eV": null}, "structure": {"cell": {"a": 10.158}, "sites": [["La", "12a", 0.375, 0, 0.25], ["Au", "12b", 0.875, 0, 0.25], ["Sb", "16c", 0.0846, 0.0846, 0.0846]], "relaxed_in": "r²SCAN+rVV10", "starting_structure": "a calculated one from the Materials Project", "slab": {"atoms": 80, "thickness_A": 20.3, "surface_cell": {"a": 10.16, "b": 10.16, "gamma": 90.0}}}, "ground_state": {"method": "r²SCAN+rVV10", "program": "dft", "energy_above_hull_meV_per_atom": 0, "magnetic_order": "none"}, "notes_on_the_results": {"notes": ["As cut, the slab has an electric field inside, from a polar cut or from charge that passes between its sides, and it wasn't relaxed. Another termination of this face needn't have one. Such a field tilts a slab's levels, and makes its energy depend on its thickness. So its figures are unreliable, and none is given as a value.", "The remaining notes are on the crystal's structure and ground state.", "The ground state's band edges weren't searched for again with spin–orbit coupling, so its gap with that may be too wide."], "on_the_method": {"known_error": "None applies, since it gives no value."}}, "run_times": {"this_property": ["The learned potential PET-OMat, first guess at the structure, which DFT may not use (20 atoms): 6 s on 4 vCPUs (AMD EPYC).", "The learned potential PET-OMat, screening and relaxations of candidate slabs, 3 runs (at most 128 atoms): from 76 s (1 face) to 4.5 min (7 faces) on 16 vCPUs (AMD EPYC), summing to 7.6 min.", "r²SCAN+rVV10 single point, 24 runs: from 21 s (40 atoms, 4 k-points, cell with vacuum) to 6.8 min (100 atoms, 28 k-points, cell with vacuum) on 16 vCPUs (AMD EPYC), summing to 69 min.", "r²SCAN+rVV10 single point, 2 runs (20 atoms): 59 s (63 k-points) and 75 s (80 k-points) on 4 vCPUs (AMD EPYC).", "r²SCAN+rVV10 relaxation in a fixed cell, 11 runs (cell with vacuum): from 82 s (60 atoms, 6 k-points, 6 steps) to 9.8 min (100 atoms, 15 k-points, 6 steps) on 16 vCPUs (AMD EPYC), summing to 39 min.", "HSE06 single point with band energies (20 atoms, 3×3×3 k-mesh, bands at 3 k-points): 70 s on 16 vCPUs (AMD EPYC).", "r²SCAN+rVV10 single point with band energies, 2 runs (20 atoms, bands at 1 k-point): 19 s (3×3×3 k-mesh) and 23 s (32 k-points) on 4 vCPUs (AMD EPYC).", "r²SCAN+rVV10 single point with band energies (60 atoms, 16 k-points, bands at 20 k-points, cell with vacuum): 4.4 min on 16 vCPUs (AMD EPYC).", "HSE06 single point, 4 runs (cell with vacuum): from 95 s (40 atoms, 4 k-points) to 13 min (60 atoms, 6 k-points) on 16 vCPUs (AMD EPYC), summing to 24 min.", "Together these used 39 vCPU-hours.", "These runs were for 6 cuts of its faces together."]}}